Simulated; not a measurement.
{"formula": "NdZn", "space_group": "Pm-3m", "property": "orbital make-up of the electronic states", "method": {"name": "r²SCAN, with Löwdin's projections of the states", "program": "our DFT code", "known_error": "In our tests on 61 crystals, our DFT code and VASP agreed within 0.05 eV on a centre and 1 point on a share nine times in ten, but another choice of orbitals often changes a share by 10 to 60% of itself, and typically moves a centre by 0.1 eV, or by 0.3 for an early metal's d and 0.7 for a metal's p."}, "notes": ["Our DFT code projects the states on free atoms' orbitals, made orthogonal by Löwdin's method, and our own script averages over energy, so counts and shares are approximate.", "A shell's centre is the mean energy of the middle 80% of its filled states, over all its element's atoms, and its marks are the means around their 10% and 90% points. Its count includes its share of the bonds, so a formally empty shell has one too.", "In our tests against measurement (in arXiv:1505.05245 and arXiv:2007.11150), r²SCAN put the d states of Zn and Cd 1.6 to 3.2 eV too high.", "Energies are from the Fermi level, and states are counted down to −17 eV. A shell may have gaps between its marks, so its centre is a mean and needn't be a level. Weight in a distant band can pull a mark far out, and the centre too.", "Densities of states are of both spins, and are converged to about 5%, except beside narrow peaks and in dips. Those at the Fermi level are averaged over about 0.1 eV, so beside a steep edge they take in its tail.", "The rest of the states lies in shells that aren't named, such as most elements' outer s, or in no orbital, as between the atoms. Most metals' empty p shells aren't projected on, so their neighbours' counts and shares take in part of that weight.", "The d shell of Nd is wide enough to take in part of the neighbours' states, so its weight in the filled states and at the Fermi level can be too high.", "The remaining notes are on the crystal's structure and ground state.", "Nd is calculated as trivalent, with its 4f electrons held in the core, so their moment and levels are left out. Its PAW file is pslibrary's, regenerated with an added f projector that was set by agreement with VASP."], "structure": {"cell": {"a": 3.669}, "sites": [["Nd", "1a", 0, 0, 0], ["Zn", "1b", 0.5, 0.5, 0.5]], "relaxed_in": "r²SCAN", "starting_structure": "a measured one from the Crystallography Open Database"}, "values": {"filled_shells": {"Nd 5d": {"electrons_per_atom": 2.7, "centre_eV": -1.59, "lower_mark_eV": -4.4, "upper_mark_eV": -0.2}, "Zn 3d": {"electrons_per_atom": 9.9, "centre_eV": -7.23, "lower_mark_eV": -7.3, "upper_mark_eV": -7.1}}, "states_at_the_fermi_level_per_eV_per_atom": 1.05, "mean_states_per_eV_per_atom_in_ranges_from_the_fermi_level": {"−1.5 to 0 eV": 0.77, "−0.3 to 0 eV": 0.9, "0 to 0.3 eV": 1.15, "0 to 1.5 eV": 0.78}, "shares_at_the_fermi_level_percent": {"Nd 5d": 81, "Zn 3d": 1, "the rest": 18}, "states_at_the_fermi_level_per_eV_per_atom_of_its_element": {"Nd 5d": 1.7, "Zn 3d": 0.021}}, "ground_state": {"method": "r²SCAN", "program": "our DFT code", "energy_above_hull_meV_per_atom": 0, "magnetic_order_without_4f_moments": "none"}, "notes_on_the_results": {"notes": ["Within 1.5 eV of the Fermi level the density of states, per eV and atom and averaged over about 0.1 eV, is highest (1.40) at +1.35 eV. Within 1.5 eV of the Fermi level it is lowest (0.12) at +0.70 eV."]}, "run_times": {"this_property": ["Our DFT code, r²SCAN single point with density of states (2 atoms, 10×10×10 k-mesh, 18×18×18 k-mesh for the density of states): 6 s on 4 vCPUs (AMD EPYC)."]}}